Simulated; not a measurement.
{"formula": "EuReH9", "space_group": "Cmcm", "property": "refractive index and optical absorption", "method": {"name": "r²SCAN by independent particles, moved to HSE06's gap, without excitons, local fields, phonons or spin–orbit coupling", "program": "dft", "known_error": "We have no test on magnets, and in our tests on 54 other crystals with direct gaps over 1.2 eV, it missed the refractive index measured below the gap by 3% on average."}, "notes": ["Spin–orbit coupling, which is left out, narrows the band gap by an estimated 0.21 eV, and may move the onsets by as much.", "The onsets share the error of HSE06's gap. In our tests on three rock-salt chalcogenides of divalent europium, HSE06's gap was 1 to 1.5 eV narrower than the measured one, and we have no test on its other compounds.", "The remaining notes are on the crystal's structure and ground state.", "r²SCAN can make the volume of a compound of divalent Eu 5% too small.", "r²SCAN puts europium's filled 4f states too high, so the real gap may be much wider than r²SCAN's.", "With spin–orbit coupling a gap in r²SCAN is usually too narrow, so it needn't be nearer the real one than the gap without.", "r²SCAN can choose the wrong magnetic order, or give one to a crystal that really has none."], "caution": "Some of these results are doubtful; see the notes after them.", "values": {"refractive_index_at_long_wavelengths": 2.06, "electronic_permittivity": 4.24, "refractive_index_at_589_nm": 2.17, "refractive_index_at_589_nm_by_polarisation": {"along a": 2.13, "along b": 2.12, "along c": 2.25}, "birefringence_at_long_wavelengths": 0.078, "birefringence_at_589_nm": 0.134, "abbe_number": null, "onset_of_direct_absorption_at_1_per_μm_eV": 2.55, "onset_above_band_gap_eV": 0.03, "onset_of_direct_absorption_at_10_per_μm_eV": 2.84, "direct_absorption_at_589_nm_per_μm": 0, "efficiency_of_an_ideal_solar_cell_0.5_μm_thick_by_direct_absorption_percent": 11.4}, "structure": {"cell": {"a": 4.978, "b": 8.803, "c": 8.8}, "sites": [["Eu", "4a", 0, 0, 0], ["Re", "4c", 0, 0.3342, 0.25], ["H", "4c", 0, 0.1465, 0.25], ["H", "8f", 0, 0.4292, 0.0853], ["H", "8g", 0.2419, 0.4694, 0.25], ["H", "16h", 0.2411, 0.2637, 0.1336]], "relaxed_in": "r²SCAN", "starting_structure": "a guess, made by putting other elements into another crystal's structure, and relaxing or resizing it with learned potentials"}, "ground_state": {"method": "r²SCAN", "program": "dft", "energy_above_hull_meV_per_atom": 0, "magnetic_order": "ferromagnetic", "kind_of_order_is_decided_in_this_method": false}, "notes_on_the_results": {"notes": ["Every transition is moved up by 1.88 eV, which makes the least direct gap 2.52 eV, as in HSE06. That is also its band gap.", "The transition across r²SCAN's least direct gap, at Γ, is weak: its Kane energy 2|p|²/m is 0.11 eV, as a mean over polarisations (0.13 along a, 0.20 along b and 0.00 along c). That is summed over the 2 transitions within about 0.03 eV of the lowest. No transition at that point up to 3.0 eV higher has a mean Kane energy of 1 eV.", "The polarisations' onsets lie close together: their spread, from where one reaches 1 per μm to where all do, is 0.02 eV.", "Up to 10 eV, the mean ε₂, smoothed by 0.1 eV, has peaks of 2.2 at 2.9 eV, 0.81 at 4.2 eV and 6.0 at 8.1 eV.", "The mean index rises by 0.2253 from 656 to 486 nm, for an Abbe number of 5.2, which doesn't count, since the crystal absorbs at or near those wavelengths.", "Sunlight (AM1.5G) offers 5.9 mA/cm² above the band gap of 2.52 eV, of which a film 500 nm thick on a mirror, with no reflection at its front, absorbs 5.6. With only the radiative loss of a perfect absorber with that gap, a film's efficiency would be 11.4%. That is as uncertain as the absorption near the edge.", "The shift exceeds the gap that it corrects, so the strength of the absorption near the edge is uncertain. Where that absorption is strong, the index is uncertain too, even at long wavelengths. In a magnet one shift for all transitions is crude, and those within an ion's own shell, which colour many such crystals, are missing. If p, d or f levels of Re form a band edge, spin–orbit coupling mixes them, which can brighten a weak or forbidden transition, though not one that parity forbids. r²SCAN misplaces the f levels of Eu, so the transitions from or to them are unreliable.", "The remaining notes are on the crystal's structure and ground state.", "The magnetic order is undecided, since the lowest states are too close to rank with confidence.", "The gap depends on the order: in r²SCAN and on the same k-points, another state, with opposed spins and no net moment, has a gap that is 0.15 eV wider."]}, "run_times": {"this_property": ["HSE06 single point with band energies (22 atoms, 75 k-points, bands at 5 k-points, spin-polarised): 46 s on 16 vCPUs (Intel Xeon).", "r²SCAN single point with independent-particle optics (22 atoms, 240 k-points, 120-point k-mesh for the optics, 132 bands, k·p interpolation between the k-points, spin-polarised): 26 s on 16 vCPUs (AMD EPYC).", "r²SCAN single point with independent-particle optics (22 atoms, 240 k-points, 1 k-point for the optics, 61 empty bands, spin-polarised): 43 s on 16 vCPUs (Intel Xeon).", "Together these used 31 vCPU-minutes."]}}